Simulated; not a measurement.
{"formula": "Co2Ta2O7", "space_group": "C2/m", "property": "infrared spectrum", "method": {"name": "r²SCAN+U (U = 2.3 eV on Co), from the harmonic vibrations at Γ and the Born charges, with those charges from Berry phases, and with the electronic permittivity in HSE06", "program": "dft", "known_error": "In our tests of r²SCAN on 200 measured infrared and Raman lines of 41 crystals, half of the frequencies were within 1.6% and nine in ten within 7%, soft ones worst, but no intensity was compared with a measurement; none of those tests was on a magnet."}, "notes": ["In our tests HSE06's electronic permittivity was 5% below the measured one in MnO, and 7 to 25% below PBEsol+U's in four oxides.", "By symmetry, the optical modes are 8Ag + 7Bg, seen in Raman spectra alone; and 6Au + 9Bu, seen in infrared spectra alone.", "Only a few kinds of bond are examined in naming a mode's motion, so it may also stretch others.", "The lines are at their harmonic, transverse frequencies, and a negative one is imaginary. Stability away from Γ wasn't calculated. Intensities are areas, averaged over directions and for a mole of the formula as it's written. A relative one has the largest as 100, and is null where symmetry forbids the line. Brackets give the direction of the field that is absorbed. Only the main shares of the kinetic energy are given.", "The values leave out spin–orbit coupling.", "The remaining notes are on the crystal's structure and ground state.", "In our tests on oxides, the gap in r²SCAN with a U missed measured ones by 0.5 eV on average, and was about as often too wide as too narrow.", "r²SCAN+U can choose the wrong magnetic order, or give one to a crystal that really has none."], "caution": "Some of these results are doubtful; see the notes after them.", "values": {"infrared_active_lines": 15, "strongest_line_cm-1": null, "as_calculated_for_the_unstable_structure": {"strongest_line_cm-1": 712, "its_intensity_km_per_mol": 2386, "total_intensity_km_per_mol": 10713, "highest_polar_longitudinal_frequency_cm-1": 1022, "lines": [{"frequency_cm-1": -78, "symmetry": "Bg", "relative_intensity": null, "raman_active": true, "kinetic_energy": "Ta 46%, O 30%, Co 24%"}, {"frequency_cm-1": 38, "symmetry": "Bu (⊥ b)", "relative_intensity": 24, "raman_active": false, "kinetic_energy": "Co 74%, O 16%"}, {"frequency_cm-1": 52, "symmetry": "Au (∥ b)", "relative_intensity": 2, "raman_active": false, "kinetic_energy": "O 86%"}, {"frequency_cm-1": 116, "symmetry": "Bg", "relative_intensity": null, "raman_active": true, "kinetic_energy": "Co 68%, O 20%"}, {"frequency_cm-1": 124, "symmetry": "Bu (⊥ b)", "relative_intensity": 16, "raman_active": false, "kinetic_energy": "O 58%, Co 28%"}, {"frequency_cm-1": 147, "symmetry": "Ag", "relative_intensity": null, "raman_active": true, "kinetic_energy": "Ta 63%, Co 26%"}, {"frequency_cm-1": 170, "symmetry": "Bg", "relative_intensity": null, "raman_active": true, "kinetic_energy": "Co 73%, O 25%"}, {"frequency_cm-1": 180, "symmetry": "Au (∥ b)", "relative_intensity": 4, "raman_active": false, "kinetic_energy": "O 69%, Co 30%"}, {"frequency_cm-1": 184, "symmetry": "Bu (⊥ b)", "relative_intensity": 43, "raman_active": false, "kinetic_energy": "O 84%"}, {"frequency_cm-1": 200, "symmetry": "Ag", "relative_intensity": null, "raman_active": true, "kinetic_energy": "Ta 46%, Co 42%"}, {"frequency_cm-1": 218, "symmetry": "Bu (⊥ b)", "relative_intensity": 4, "raman_active": false, "kinetic_energy": "O 68%, Co 16%, Ta 16%"}, {"frequency_cm-1": 230, "symmetry": "Bg", "relative_intensity": null, "raman_active": true, "kinetic_energy": "O 83%"}, {"frequency_cm-1": 239, "symmetry": "Au (∥ b)", "relative_intensity": 0, "raman_active": false, "kinetic_energy": "O 46%, Co 35%, Ta 19%"}, {"frequency_cm-1": 261, "symmetry": "Ag", "relative_intensity": null, "raman_active": true, "kinetic_energy": "O 73%, Co 23%"}, {"frequency_cm-1": 276, "symmetry": "Ag", "relative_intensity": null, "raman_active": true, "kinetic_energy": "Ta 74%, O 17%"}, {"frequency_cm-1": 305, "symmetry": "Bg", "relative_intensity": null, "raman_active": true, "kinetic_energy": "O 56%, Co 27%, Ta 17%"}, {"frequency_cm-1": 311, "symmetry": "Bu (⊥ b)", "relative_intensity": 29, "raman_active": false, "kinetic_energy": "O 56%, Co 40%"}, {"frequency_cm-1": 317, "symmetry": "Ag", "relative_intensity": null, "raman_active": true, "kinetic_energy": "O 94%"}, {"frequency_cm-1": 324, "symmetry": "Au (∥ b)", "relative_intensity": 7, "raman_active": false, "kinetic_energy": "O 94%"}, {"frequency_cm-1": 375, "symmetry": "Bu (⊥ b)", "relative_intensity": 4, "raman_active": false, "kinetic_energy": "O 98%", "motion": "stretches Ta–O"}, {"frequency_cm-1": 392, "symmetry": "Bg", "relative_intensity": null, "raman_active": true, "kinetic_energy": "O 95%"}, {"frequency_cm-1": 450, "symmetry": "Ag", "relative_intensity": null, "raman_active": true, "kinetic_energy": "O 99%", "motion": "stretches Ta–O"}, {"frequency_cm-1": 459, "symmetry": "Au (∥ b)", "relative_intensity": 15, "raman_active": false, "kinetic_energy": "O 95%"}, {"frequency_cm-1": 583, "symmetry": "Bu (⊥ b)", "relative_intensity": 86, "raman_active": false, "kinetic_energy": "O 89%", "motion": "stretches Ta–O"}, {"frequency_cm-1": 667, "symmetry": "Ag", "relative_intensity": null, "raman_active": true, "kinetic_energy": "O 94%", "motion": "stretches Ta–O"}, {"frequency_cm-1": 712, "symmetry": "Au (∥ b)", "relative_intensity": 100, "raman_active": false, "kinetic_energy": "O 91%", "motion": "stretches Ta–O"}, {"frequency_cm-1": 729, "symmetry": "Bu (⊥ b)", "relative_intensity": 72, "raman_active": false, "kinetic_energy": "O 94%", "motion": "stretches Ta–O"}, {"frequency_cm-1": 783, "symmetry": "Bg", "relative_intensity": null, "raman_active": true, "kinetic_energy": "O 91%", "motion": "stretches Ta–O"}, {"frequency_cm-1": 871, "symmetry": "Ag", "relative_intensity": null, "raman_active": true, "kinetic_energy": "O 98%", "motion": "stretches Ta–O"}, {"frequency_cm-1": 945, "symmetry": "Bu (⊥ b)", "relative_intensity": 43, "raman_active": false, "kinetic_energy": "O 99%", "motion": "stretches Ta–O"}]}}, "structure": {"cell": {"a": 6.596, "b": 8.561, "c": 5.31, "beta": 100.41}, "sites": [["Co", "4g", 0, 0.3097, 0], ["Ta", "4i", 0.2579, 0, 0.3972], ["O", "2c", 0, 0, 0.5], ["O", "4i", 0.4403, 0, 0.7265], ["O", "8j", 0.2265, 0.1825, 0.2106]], "relaxed_in": "r²SCAN+U (U = 2.3 eV on Co)", "starting_structure": "a guess, made by putting other elements into a known structure and scaling its cell"}, "ground_state": {"method": "r²SCAN+U", "program": "dft", "energy_above_hull_meV_per_atom": 107, "magnetic_order": "antiferromagnetic"}, "notes_on_the_results": {"notes": ["The second strongest line, at 583 cm⁻¹, is 86% as strong as the strongest, so a small error could make them change places. No line or strength counts as a value, since the structure is unstable.", "The Born charges, as means over directions and each element's atoms, are 2.58 for Co, 5.29 for Ta and −2.25 for O. A line's dipole needn't follow from the mean Born charges, since their principal values run from 4.41 to 6.47 for Ta and from −6.41 to −0.80 for O.", "An imaginary frequency means that in r²SCAN+U the crystal would distort along that vibration. Moving the atoms along the vibration at 78i cm⁻¹ would lower the space group to P-1.", "The polar mode at 38 cm⁻¹ is so soft that a small error in the forces would move it far."]}, "run_times": {"this_property": ["r²SCAN+U finite-difference Γ-point phonons with their ground state (22 atoms, 36 k-points, spin-polarised): 8.9 min on 16 vCPUs (Intel Xeon).", "r²SCAN+U single point with Berry-phase polarisation, 20 runs (22 atoms, 60 k-points, spin-polarised): 13 to 65 s each on 16 vCPUs (Intel Xeon), summing to 14 min.", "HSE06 single point (22 atoms, 12 k-points, spin-polarised): 2.4 min on 16 vCPUs (Intel Xeon).", "HSE06 DFPT permittivity and Born charges with their ground state (22 atoms, 12 k-points, further k-points of its own for the field's response, spin-polarised): 6.5 min on 32 vCPUs (Intel Xeon).", "Together these used 10 vCPU-hours."]}}